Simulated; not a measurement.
{"formula": "LuTaO4", "space_group": "I4_1/a", "property": "relaxed structure and formation energy", "method": {"name": "r²SCAN", "program": "dft", "known_error": "On oxides and halides in our tests, it missed measured formation enthalpies by 0.07 eV per atom and volumes by 1% on average. Its competing phases and elements may have used one too. Put on one zero, their energies agreed within 0.13 meV per atom in nine of ten, but about one magnetic run in fifty ended in another state."}, "notes": ["A learned potential took the relaxation's first steps, and DFT finished it. No distortion of lower symmetry was looked for, except any that an order of spins or orbitals brings, so the crystal may be unstable against one.", "The values with spin–orbit coupling rest on a further run, with no atom moved. All the others leave it out.", "The hull is built from a list of measured and predicted phases of these elements, in the same method. Most of those were relaxed by a learned potential and then loosely by DFT, which in a few left the potential's cell as it was.", "In our tests the cohesive energies of 22 transition metals missed by 0.4 eV per atom on average, and a compound carries its elements' errors in proportion.", "The formation energy is relative to hcp Lu (ferromagnetic in r²SCAN, unlike the real metal; the moments lower it by about 25 meV per atom), bcc Ta and O₂ molecules.", "In a wide-gap oxide of Ti, V, Nb, Ta, Mo or W, the gap in r²SCAN is typically 0 to 15% below the measured edge of absorption, by our tests."], "caution": "Some of these results are doubtful; see the notes after them.", "values": {"formation_energy_eV_per_atom": -3.511, "energy_above_hull_meV_per_atom": 14, "cohesive_energy_eV_per_atom": 7.45, "band_gap_eV": 4.88, "gap_is_direct": false, "least_direct_gap_eV": 4.97, "density_g_per_cm3": 9.8, "volume_Å3_per_atom": 11.85, "magnetic_order": "none", "formation_energy_with_spin_orbit_eV_per_atom": -3.506, "band_gap_with_spin_orbit_eV": 4.83, "least_direct_gap_with_spin_orbit_eV": 4.93, "dimensions_of_bonding": 3, "is_polar": false, "nearest_neighbours_Å": {"Ta–O": 1.88, "Lu–O": 2.29}, "neighbours": {"Lu": "8 O (4 at 2.29 and 4 at 2.34 Å) [LuO₈ triangular dodecahedron]", "Ta": "4 O at 1.88 Å [TaO₄ tetrahedron, angles 106 to 117°]", "O": "1 Ta at 1.88 Å and 2 Lu at 2.29 and 2.34 Å"}, "shortest_distances_of_other_pairs_Å": {"Lu–Ta": 3.63, "Lu–Lu": 3.72, "Ta–Ta": 3.72}, "lowest_mixture_of_other_formulas": [{"formula": "LuTa3O9", "space_group": "P2_1/m", "share_of_atoms": 0.542, "formation_energy_eV_per_atom": -3.286, "structure_is_from": "the Materials Project"}, {"formula": "Lu3TaO7", "space_group": "P-1", "share_of_atoms": 0.458, "formation_energy_eV_per_atom": -3.669, "structure_is_by_analogy": true}], "energy_above_that_mixture_meV_per_atom": -50}, "measured": ["Measured on LuTaO4 (phase not stated): density 9.75 g/cm³.", "Measured on LuTaO4 (P2/c): volume 11.92 Å³/atom (diffraction)."], "structure": {"origin_choice": 2, "cell": {"a": 5.134, "c": 10.794}, "sites": [["Lu", "4a", 0, 0.25, 0.125], ["Ta", "4b", 0, 0.25, 0.625], ["O", "16f", 0.1848, 0.0007, 0.2834]], "relaxed_in": "r²SCAN", "before_relaxation": {"source": "a guess, made by putting other elements into another crystal's structure, and relaxing or resizing it with learned potentials", "space_group": "I4_1/a", "origin_choice": 2, "cell": {"a": 5.122, "c": 10.769}, "sites": [["Lu", "4a", 0, 0.25, 0.125], ["Ta", "4b", 0, 0.25, 0.625], ["O", "16f", 0.1872, 0.0001, 0.2829]]}}, "notes_on_the_results": {"notes": ["In a separate calculation of its elastic constants at 0 K, a strain lowered the structure's energy, so it came out mechanically unstable. These values are for it undistorted.", "The crystal lies 14 meV per atom above another structure of this formula, one from the Materials Project in space group P2/c. That structure has a formation energy of −3.525 eV per atom and 11.9 Å³ per atom, and is listed with 12 atoms in its primitive cell. On its own mesh of k-points, that structure's gap is 4.7 eV in r²SCAN. The Materials Project or the COD lists a sample in that space group.", "The relaxed crystal is itself among the listed phases, one built by analogy with a form of NdTaO₄.", "No moments survive from a start with parallel spins.", "The band gap is indirect, from the zone-boundary point k = (0, 0, 1) to a point near k = (0.55, 0.42, 0.07). The least direct gap lies at Γ. Here k is in the reciprocal axes of the conventional cell."]}, "run_times": {"relaxation_and_ground_state": ["The learned potential PET-MAD, first guess at the structure, which DFT may not use (12 atoms): 12 s on 4 vCPUs (AMD EPYC).", "r²SCAN single point, 3 runs (12 atoms): from 6 s (4×4×4 k-mesh) to 8 s (75 k-points, spin-polarised) on 4 vCPUs (AMD EPYC), summing to 21 s.", "r²SCAN relaxation (12 atoms, 75 k-points, 6 steps): 7 s on 4 vCPUs (AMD EPYC).", "r²SCAN single point with band energies, 3 runs (12 atoms, 75 k-points): from 6 s (bands at 15 k-points) to 11 s (bands at 81 k-points) on 4 vCPUs (AMD EPYC), summing to 24 s.", "r²SCAN+SOC single point with band energies (12 atoms, 4×4×4 k-mesh, bands at 10 k-points): 7 s on 16 vCPUs (AMD EPYC).", "Together these used 6.1 vCPU-minutes."]}}